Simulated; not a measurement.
{"formula": "Cs2Mg5Sn3", "space_group": "I4/mmm", "property": "orbital make-up of the electronic states", "method": {"name": "r²SCAN, with Löwdin's projections of the states", "program": "our DFT code", "known_error": "In our tests on 61 crystals, our DFT code and VASP agreed within 0.05 eV on a centre and 1 point on a share nine times in ten, but another choice of orbitals often changes a share by 10 to 60% of itself, and typically moves a centre by 0.1 eV, or by 0.3 for an early metal's d and 0.7 for a metal's p."}, "notes": ["Our DFT code projects the states on free atoms' orbitals, made orthogonal by Löwdin's method, and our own script averages over energy, so counts and shares are approximate.", "A shell's centre is the mean energy of the middle 80% of its filled states, over all its element's atoms, and its marks are the means around their 10% and 90% points. Its count includes its share of the bonds, so a formally empty shell has one too.", "Energies are from the Fermi level, and states are counted down to −17 eV. A shell may have gaps between its marks, so its centre is a mean and needn't be a level. Weight in a distant band can pull a mark far out, and the centre too.", "Densities of states are of both spins, and are converged to about 5%, except beside narrow peaks and in dips. Those at the Fermi level are averaged over about 0.1 eV, so beside a steep edge they take in its tail.", "The empty d shell of Cs isn't projected on, though those of Ca, Sr and Ba are. So the other atoms' figures take in part of that weight, and can read up to about a fifth higher than they would beside one of those three.", "The rest of the states lies in shells that aren't named, such as most elements' outer s, or in no orbital, as between the atoms. Most metals' empty p shells aren't projected on, so their neighbours' counts and shares take in part of that weight.", "These states are calculated without spin–orbit coupling, which would split Cs 5p and Sn 5p."], "values": {"filled_shells": {"Cs 5p": {"electrons_per_atom": 6.0, "centre_eV": -10.27, "lower_mark_eV": -10.5, "upper_mark_eV": -10.1}, "Sn 5s": {"electrons_per_atom": 1.7, "centre_eV": -7.15, "lower_mark_eV": -8.3, "upper_mark_eV": -3.5}, "Sn 5p": {"electrons_per_atom": 4.3, "centre_eV": -1.88, "lower_mark_eV": -4.0, "upper_mark_eV": -0.5}}, "states_at_the_fermi_level_per_eV_per_atom": 0.29, "mean_states_per_eV_per_atom_in_ranges_from_the_fermi_level": {"−1.5 to 0 eV": 0.43, "−0.3 to 0 eV": 0.3, "0 to 0.3 eV": 0.17, "0 to 1.5 eV": 0.24}, "shares_at_the_fermi_level_percent": {"Sn 5p": 68, "Sn 5s": 1, "the rest": 31}, "states_at_the_fermi_level_per_eV_per_atom_of_its_element": {"Sn 5s": 0.006, "Sn 5p": 0.67}}, "structure": {"cell": {"a": 5.066, "c": 24.611}, "sites": [["Cs", "4e", 0, 0, 0.3018], ["Mg", "2a", 0, 0, 0], ["Mg", "8g", 0, 0.5, 0.0734], ["Sn", "2b", 0, 0, 0.5], ["Sn", "4e", 0, 0, 0.1296]], "relaxed_in": "r²SCAN", "starting_structure": "a calculated one, made by putting other elements into a structure from the Materials Project or the Crystallography Open Database and relaxing it with the learned potential PET-OMat"}, "ground_state": {"method": "r²SCAN", "program": "our DFT code", "energy_above_hull_meV_per_atom": 0, "magnetic_order": "none"}, "notes_on_the_results": {"notes": ["Within 1.5 eV of the Fermi level the density of states, per eV and atom and averaged over about 0.1 eV, is highest (0.64) at −0.85 eV. It stays above half of that from −2.33 to −0.48 eV, which reaches beyond those 1.5 eV. Within 1.5 eV of the Fermi level it is lowest (0.13) at +0.55 eV."]}, "run_times": {"this_property": ["Our DFT code, r²SCAN single point with density of states (10 atoms, 7×7×7 k-mesh, 13×13×13 k-mesh for the density of states): 47 s on 16 vCPUs (Intel Xeon)."]}}